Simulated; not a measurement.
{"material": "amorphous Zr₀.₆Si₀.₄O₂ on monolayer WSe₂", "family": "amorphous insulators on monolayer channels", "design": {"channel": "WSe2", "host": "Zr", "guest": "Si", "share": 0.4, "nitrogen": 0}, "what": "one periodic stack of amorphous Zr₀.₆Si₀.₄O₂ and monolayer WSe₂, with two interfaces", "formula": "W12Zr25H8O88Se24Si17", "method": "A stack is periodic, with one perfect trigonal prismatic sheet of 12 formula units between the two faces of a film of the insulator. The film was melted and quenched alone by the learned potential PET-MAD, with every mass set to 25 u, and four hydrogens on each face, which extra anions balance (two H₂O in an oxide). Restraints kept it within 21 Å, the anions apart, and each hydrogen on an anion near its face. That potential, with D3's dispersion, laid the sheet on the film and set the stack's height. Then r²SCAN+rVV10 relaxed its atoms for up to about eight steps at Γ, and r²SCAN at one other k-point lined up the sheet and the film's middle by the potentials at their atoms. The insulator's edges are medians over 6 cells of the glass alone, which PET-MAD quenched and r²SCAN relaxed. They are from PBE0 with 1/ε∞ of exact exchange, in one snapshot of PET-MAD's zero-point and 300 K vibrations. The sheet is cut from the 2H crystal, as r²SCAN+rVV10 relaxes that. Its edges are the free sheet's in HSE06, each moved as spin–orbit coupling moves r²SCAN's. The code is our DFT code, but for the crystal, the spin–orbit shifts and the glass's ε∞, which are VASP's.", "check_against_measurements": {"summary": "This method failed its check, against 20 barriers for holes by photoemission on MoS₂ and WS₂ of one or more layers. A change of insulator was 1.31 eV off (root mean square), where 0.5 was allowed and predicting no change gives 1.28. The values were 1.0 eV off, and the worst, one each of TiO₂ and ZnO, 2.5 eV. Three changes of channel on silica were 0.95 eV off, against 0.57. Six conduction edges by internal photoemission were from 0.4 eV too low to 1.4 eV too high. These figures are from before hydrogen was tethered to the anions in the melt. The channel's gap, which the barrier for electrons subtracts, is unchecked, as are the density, the permittivity and the bonds.", "properties": {}}, "caveats": ["The barriers rest on the dipoles of the film's faces, which the potential and the assumed amount of hydrogen set, and the standard errors leave that out. The potential feels no long-range field, and nothing keeps a film unpolarised. So a stack's barriers are for the film's middle, between faces whose own can differ by 2 eV. An insulator that is grown on a sheet may meet it quite differently, and its screening of the sheet's gap isn't included.", "A stack has a gap if r²SCAN gives it over 0.3 eV at its one k-point. The others are averaged in, and the mean is unsound if they are the majority.", "By our own rule, a cell is partly crystallised if its cations' strongest Bragg peak is over half a perfect crystal's. Glassy ones have 0.15 to 0.4 of it, and some lie between.", "The hybrid's gaps of these glasses can miss those of real films by about 2 eV either way. Silica's is 9.9 eV against a measured 8.9 (Afanas'ev and Stesmans, 2000).", "The quick quench leaves defects in some films, such as molecules of water, or silicon with under four anions."], "this_stack": {"electron_barrier_ev": 1.649, "hole_barrier_ev": 3.312, "r2scan_gap_at_one_k_point_ev": 2.271}, "mean_of_all_stacks": {"electron_barrier_ev": 1.179, "hole_barrier_ev": 3.785, "percent_with_a_gap": 100.0}, "partly_crystallised": false, "strongest_bragg_peak_of_the_cations": 0.213, "closest_pair_across_without_hydrogen": {"atoms": "Se–O", "angstrom": 2.94}, "hydrogens_on_no_anion": 0, "oxygens_with_two_or_more_hydrogens": 0, "silicons_with_under_four_anions": 0, "quench_ps": 14.1, "structure_from_learned_potential": {"lattice_angstrom": [[11.424, 0.0, 0.0], [-5.712, 9.894, 0.0], [0.0, 0.0, 25.756]], "sites_fractional": [["W", 0.1624, 0.6772, 0.0585], ["Se", 0.8298, 0.3445, 0.9942], ["Se", 0.8296, 0.3444, 0.1236], ["W", 0.3303, 0.0112, 0.059], ["Se", 0.9952, 0.6783, 0.9948], ["Se", 0.9967, 0.6772, 0.1238], ["W", 0.1628, 0.177, 0.0593], ["Se", 0.8303, 0.8445, 0.9948], ["Se", 0.8294, 0.8444, 0.124], ["W", 0.3303, 0.5118, 0.0587], ["Se", 0.9968, 0.1771, 0.9944], ["Se", 0.9967, 0.1778, 0.1237], ["W", 0.4973, 0.8447, 0.0586], ["Se", 0.1625, 0.5102, 0.9944], ["Se", 0.1629, 0.511, 0.1231], ["W", 0.4977, 0.3452, 0.0588], ["Se", 0.1631, 0.0104, 0.9948], ["Se", 0.1642, 0.0112, 0.1238], ["W", 0.6637, 0.678, 0.0593], ["Se", 0.3302, 0.3448, 0.9952], ["Se", 0.3303, 0.3449, 0.1231], ["W", 0.8299, 0.0111, 0.0592], ["Se", 0.4979, 0.6781, 0.9944], ["Se", 0.496, 0.6779, 0.1231], ["W", 0.6639, 0.1781, 0.0587], ["Se", 0.3307, 0.8452, 0.9946], ["Se", 0.3289, 0.8423, 0.1223], ["W", 0.8293, 0.5106, 0.0591], ["Se", 0.4966, 0.1777, 0.9941], ["Se", 0.4976, 0.1793, 0.1227], ["W", 0.9962, 0.8446, 0.0595], ["Se", 0.6638, 0.5115, 0.9943], ["Se", 0.663, 0.5112, 0.1239], ["W", 0.9953, 0.3434, 0.0589], ["Se", 0.6642, 0.0114, 0.9941], ["Se", 0.6626, 0.0111, 0.1235], ["O", 0.5222, 0.1945, 0.6324], ["Si", 0.5538, 0.5051, 0.2625], ["Si", 0.0497, 0.9666, 0.4342], ["O", 0.0542, 0.3986, 0.513], ["O", 0.3635, 0.6372, 0.3476], ["Zr", 0.3428, 0.4559, 0.377], ["O", 0.0505, 0.9645, 0.7073], ["O", 0.3862, 0.0238, 0.5286], ["O", 0.9491, 0.1116, 0.3225], ["O", 0.645, 0.8282, 0.5615], ["Zr", 0.4127, 0.406, 0.5629], ["O", 0.0007, 0.3954, 0.8694], ["O", 0.5623, 0.3761, 0.5307], ["O", 0.5261, 0.9029, 0.3431], ["O", 0.902, 0.483, 0.7234], ["O", 0.1846, 0.4176, 0.4267], ["O", 0.9669, 0.102, 0.521], ["O", 0.7843, 0.803, 0.6411], ["Zr", 0.756, 0.5325, 0.5427], ["O", 0.6808, 0.4827, 0.2711], ["O", 0.5631, 0.0618, 0.7027], ["O", 0.8459, 0.4183, 0.5566], ["Zr", 0.1024, 0.5477, 0.456], ["O", 0.6741, 0.3734, 0.3933], ["Zr", 0.3423, 0.2376, 0.3067], ["O", 0.4038, 0.3, 0.3816], ["Zr", 0.4629, 0.7366, 0.5068], ["O", 0.3885, 0.9442, 0.4313], ["O", 0.868, 0.6708, 0.3793], ["Si", 0.3235, 0.8932, 0.5669], ["O", 0.9717, 0.7067, 0.6663], ["Zr", 0.5341, 0.334, 0.6787], ["Si", 0.9811, 0.6481, 0.3492], ["O", 0.0979, 0.9161, 0.485], ["O", 0.7667, 0.2298, 0.792], ["O", 0.32, 0.3905, 0.7905], ["Si", 0.9261, 0.6846, 0.8006], ["O", 0.3303, 0.5238, 0.888], ["O", 0.8903, 0.7851, 0.8309], ["O", 0.5298, 0.4403, 0.8457], ["O", 0.2321, 0.3236, 0.3231], ["Zr", 0.4766, 0.5768, 0.8333], ["O", 0.0769, 0.7572, 0.7767], ["O", 0.8989, 0.5462, 0.8277], ["O", 0.3468, 0.3268, 0.4845], ["O", 0.4122, 0.3689, 0.6402], ["Si", 0.1587, 0.9179, 0.3255], ["O", 0.5713, 0.9661, 0.4967], ["O", 0.6369, 0.7949, 0.4599], ["Si", 0.9063, 0.3198, 0.5437], ["O", 0.6323, 0.5909, 0.5812], ["O", 0.7026, 0.8164, 0.3464], ["Si", 0.057, 0.0796, 0.7484], ["O", 0.1096, 0.2361, 0.7302], ["Si", 0.0584, 0.7946, 0.5256], ["O", 0.0483, 0.7693, 0.3052], ["O", 0.529, 0.5434, 0.4208], ["Si", 0.4286, 0.8201, 0.7751], ["O", 0.9082, 0.0087, 0.7744], ["O", 0.5208, 0.676, 0.648], ["O", 0.4826, 0.143, 0.8427], ["O", 0.4008, 0.5611, 0.5395], ["O", 0.8193, 0.6535, 0.7502], ["Zr", 0.7654, 0.9848, 0.4896], ["O", 0.0171, 0.0566, 0.6164], ["Zr", 0.7564, 0.2483, 0.427], ["O", 0.0519, 0.6649, 0.4994], ["O", 0.3902, 0.9958, 0.2176], ["O", 0.4166, 0.9283, 0.6179], ["Zr", 0.7287, 0.7065, 0.4123], ["Zr", 0.3366, 0.7918, 0.3826], ["O", 0.4121, 0.7614, 0.7167], ["O", 0.4331, 0.8014, 0.2526], ["O", 0.3098, 0.0098, 0.6842], ["Zr", 0.7145, 0.3652, 0.3205], ["Si", 0.8555, 0.5838, 0.6986], ["Zr", 0.4819, 0.007, 0.2844], ["O", 0.1865, 0.2779, 0.5638], ["O", 0.917, 0.7504, 0.5578], ["O", 0.5082, 0.5354, 0.3204], ["Si", 0.6456, 0.729, 0.6064], ["O", 0.9218, 0.419, 0.4293], ["Zr", 0.1974, 0.5606, 0.8594], ["Zr", 0.5297, 0.7258, 0.3008], ["O", 0.1978, 0.0485, 0.2903], ["Zr", 0.2043, 0.9372, 0.7476], ["O", 0.1076, 0.1265, 0.4332], ["O", 0.7808, 0.073, 0.4204], ["Zr", 0.5343, 0.3753, 0.447], ["O", 0.6813, 0.0293, 0.2662], ["O", 0.7164, 0.4936, 0.6674], ["O", 0.1233, 0.4481, 0.7799], ["O", 0.3187, 0.6788, 0.4473], ["O", 0.5667, 0.1903, 0.4607], ["O", 0.8844, 0.8933, 0.4407], ["Zr", 0.5758, 0.1063, 0.7771], ["Zr", 0.7651, 0.0287, 0.3428], ["Zr", 0.9223, 0.4073, 0.7892], ["O", 0.9414, 0.2476, 0.5928], ["O", 0.5837, 0.9291, 0.7906], ["Zr", 0.7593, 0.8125, 0.7878], ["O", 0.5154, 0.1945, 0.2994], ["Si", 0.4559, 0.0465, 0.659], ["O", 0.9114, 0.5023, 0.3216], ["O", 0.1098, 0.9335, 0.383], ["O", 0.1649, 0.86, 0.576], ["Zr", 0.151, 0.2763, 0.4809], ["O", 0.1888, 0.0907, 0.7829], ["O", 0.7324, 0.566, 0.4706], ["Si", 0.0276, 0.1713, 0.5788], ["Si", 0.4786, 0.0331, 0.4793], ["O", 0.5782, 0.6453, 0.2364], ["Si", 0.2128, 0.3919, 0.7492], ["O", 0.4273, 0.36, 0.2446], ["O", 0.6441, 0.7509, 0.8472], ["O", 0.8018, 0.2, 0.5042], ["O", 0.309, 0.5001, 0.7057], ["O", 0.1805, 0.7042, 0.8918], ["O", 0.5561, 0.6559, 0.7516], ["O", 0.3598, 0.6869, 0.8124], ["O", 0.3593, 0.9158, 0.7787], ["O", 0.282, 0.1914, 0.884], ["Zr", 0.9749, 0.8671, 0.6308], ["O", 0.3241, 0.7658, 0.5429], ["Si", 0.4513, 0.6455, 0.7039], ["O", 0.301, 0.9126, 0.3287], ["O", 0.496, 0.2466, 0.7523], ["Zr", 0.3916, 0.2624, 0.8208], ["O", 0.7404, 0.202, 0.3479], ["O", 0.1153, 0.6687, 0.3854], ["H", 0.3579, 0.058, 0.2119], ["H", 0.3905, 0.7719, 0.2193], ["H", 0.7261, 0.0462, 0.2332], ["H", 0.0442, 0.1812, 0.3212], ["H", 0.4484, 0.0922, 0.8743], ["H", 0.9852, 0.3087, 0.8813], ["H", 0.2939, 0.2449, 0.9146], ["H", 0.1137, 0.7132, 0.9115]]}, "structure_after_r2scan": {"lattice_angstrom": [[11.424, 0.0, 0.0], [-5.712, 9.894, 0.0], [0.0, 0.0, 25.756]], "sites_fractional": [["W", 0.1531, 0.6842, 0.0559], ["Se", 0.8196, 0.3511, 0.9917], ["Se", 0.8197, 0.3514, 0.1218], ["W", 0.32, 0.0177, 0.0571], ["Se", 0.9854, 0.6854, 0.992], ["Se", 0.987, 0.6839, 0.1215], ["W", 0.1534, 0.1842, 0.0574], ["Se", 0.8201, 0.8512, 0.9923], ["Se", 0.8198, 0.8511, 0.1224], ["W", 0.3213, 0.519, 0.0569], ["Se", 0.9867, 0.1836, 0.9922], ["Se", 0.9864, 0.1844, 0.122], ["W", 0.4867, 0.8512, 0.0566], ["Se", 0.1536, 0.516, 0.9922], ["Se", 0.1533, 0.5182, 0.1212], ["W", 0.4875, 0.3523, 0.0569], ["Se", 0.1532, 0.0177, 0.9924], ["Se", 0.154, 0.0178, 0.1225], ["W", 0.6537, 0.6849, 0.0573], ["Se", 0.3202, 0.3515, 0.9932], ["Se", 0.3206, 0.3523, 0.1221], ["W", 0.8198, 0.0174, 0.0572], ["Se", 0.4886, 0.6858, 0.992], ["Se", 0.4866, 0.6853, 0.122], ["W", 0.6535, 0.1848, 0.0567], ["Se", 0.321, 0.8528, 0.9916], ["Se", 0.3184, 0.8485, 0.1208], ["W", 0.8195, 0.5176, 0.0567], ["Se", 0.4863, 0.1846, 0.992], ["Se", 0.4874, 0.1862, 0.1212], ["W", 0.9868, 0.8519, 0.0574], ["Se", 0.6534, 0.5188, 0.9918], ["Se", 0.6539, 0.5182, 0.1221], ["W", 0.9857, 0.3502, 0.0569], ["Se", 0.6537, 0.018, 0.992], ["Se", 0.6526, 0.018, 0.1218], ["O", 0.5127, 0.1817, 0.6336], ["Si", 0.5576, 0.5067, 0.2632], ["Si", 0.0534, 0.967, 0.4354], ["O", 0.0587, 0.3998, 0.5144], ["O", 0.3669, 0.6388, 0.3475], ["Zr", 0.3467, 0.4586, 0.3773], ["O", 0.0513, 0.9588, 0.7085], ["O", 0.3881, 0.0209, 0.5302], ["O", 0.9538, 0.1116, 0.3261], ["O", 0.6491, 0.8284, 0.5618], ["Zr", 0.417, 0.4062, 0.5635], ["O", 0.0044, 0.3812, 0.8668], ["O", 0.5672, 0.3761, 0.5321], ["O", 0.5295, 0.9049, 0.3442], ["O", 0.9048, 0.4768, 0.7229], ["O", 0.1894, 0.4175, 0.4281], ["O", 0.9703, 0.1005, 0.5226], ["O", 0.7879, 0.8022, 0.6422], ["Zr", 0.76, 0.5329, 0.5438], ["O", 0.6838, 0.484, 0.2737], ["O", 0.5607, 0.0529, 0.7039], ["O", 0.8499, 0.4179, 0.5579], ["Zr", 0.1074, 0.5479, 0.4567], ["O", 0.6798, 0.3731, 0.395], ["Zr", 0.348, 0.2388, 0.3075], ["O", 0.4107, 0.3028, 0.3822], ["Zr", 0.4658, 0.7349, 0.5062], ["O", 0.3893, 0.9429, 0.4326], ["O", 0.8703, 0.6698, 0.3805], ["Si", 0.3241, 0.8878, 0.5673], ["O", 0.9688, 0.6981, 0.6641], ["Zr", 0.5327, 0.3259, 0.6789], ["Si", 0.9845, 0.6486, 0.3504], ["O", 0.1016, 0.9161, 0.4861], ["O", 0.7659, 0.2288, 0.7916], ["O", 0.3269, 0.3902, 0.7903], ["Si", 0.9296, 0.6789, 0.7978], ["O", 0.3445, 0.5174, 0.8884], ["O", 0.905, 0.7903, 0.8258], ["O", 0.5409, 0.4378, 0.8421], ["O", 0.2373, 0.325, 0.3242], ["Zr", 0.4885, 0.5755, 0.833], ["O", 0.0785, 0.7449, 0.7723], ["O", 0.8986, 0.5421, 0.8272], ["O", 0.3511, 0.3264, 0.4858], ["O", 0.4148, 0.3665, 0.6406], ["Si", 0.162, 0.9192, 0.3266], ["O", 0.5734, 0.965, 0.4978], ["O", 0.6407, 0.7959, 0.4604], ["Si", 0.911, 0.3199, 0.5451], ["O", 0.6343, 0.5908, 0.5819], ["O", 0.7042, 0.8161, 0.3475], ["Si", 0.0609, 0.0779, 0.7483], ["O", 0.1172, 0.2347, 0.7289], ["Si", 0.0594, 0.7929, 0.5261], ["O", 0.051, 0.7704, 0.3066], ["O", 0.5333, 0.5444, 0.4216], ["Si", 0.4294, 0.8136, 0.7773], ["O", 0.9106, 0.0105, 0.7729], ["O", 0.5227, 0.6768, 0.6475], ["O", 0.4816, 0.137, 0.8433], ["O", 0.4027, 0.5594, 0.5388], ["O", 0.8193, 0.6447, 0.7484], ["Zr", 0.7687, 0.9853, 0.4912], ["O", 0.0222, 0.0559, 0.618], ["Zr", 0.7603, 0.248, 0.4284], ["O", 0.051, 0.6623, 0.4999], ["O", 0.3961, 0.0033, 0.2181], ["O", 0.418, 0.9189, 0.6179], ["Zr", 0.7312, 0.7084, 0.4123], ["Zr", 0.3406, 0.7933, 0.3826], ["O", 0.4147, 0.7583, 0.7183], ["O", 0.43, 0.8005, 0.254], ["O", 0.3033, 0.9902, 0.6849], ["Zr", 0.7191, 0.3657, 0.3218], ["Si", 0.8557, 0.5744, 0.6971], ["Zr", 0.4852, 0.0081, 0.2841], ["O", 0.1899, 0.2776, 0.5649], ["O", 0.9183, 0.7512, 0.5579], ["O", 0.5113, 0.5381, 0.3207], ["Si", 0.6498, 0.7297, 0.6071], ["O", 0.928, 0.4166, 0.4299], ["Zr", 0.2033, 0.544, 0.8606], ["Zr", 0.5328, 0.7278, 0.2999], ["O", 0.1994, 0.0504, 0.2921], ["Zr", 0.2063, 0.9312, 0.7503], ["O", 0.1118, 0.1274, 0.4344], ["O", 0.7813, 0.0715, 0.4219], ["Zr", 0.5396, 0.3767, 0.4478], ["O", 0.6832, 0.0214, 0.2676], ["O", 0.7169, 0.4826, 0.6657], ["O", 0.1282, 0.443, 0.7809], ["O", 0.3242, 0.6773, 0.4465], ["O", 0.5696, 0.1889, 0.4622], ["O", 0.8883, 0.8943, 0.4412], ["Zr", 0.5762, 0.0999, 0.7783], ["Zr", 0.7683, 0.0287, 0.3443], ["Zr", 0.9252, 0.4033, 0.7899], ["O", 0.9457, 0.2471, 0.594], ["O", 0.5843, 0.9249, 0.7923], ["Zr", 0.7678, 0.8119, 0.7847], ["O", 0.5205, 0.1951, 0.3012], ["Si", 0.4519, 0.0339, 0.6603], ["O", 0.916, 0.5028, 0.3227], ["O", 0.1146, 0.9334, 0.3846], ["O", 0.1658, 0.8557, 0.5767], ["Zr", 0.1556, 0.2766, 0.4821], ["O", 0.1905, 0.0881, 0.7833], ["O", 0.7355, 0.5659, 0.4719], ["Si", 0.0317, 0.1703, 0.5802], ["Si", 0.4806, 0.0318, 0.4806], ["O", 0.5821, 0.647, 0.2369], ["Si", 0.2184, 0.3898, 0.7491], ["O", 0.4317, 0.3612, 0.2455], ["O", 0.6569, 0.749, 0.8451], ["O", 0.8063, 0.2, 0.5055], ["O", 0.3129, 0.4983, 0.7053], ["O", 0.1752, 0.6864, 0.8888], ["O", 0.5617, 0.6535, 0.7502], ["O", 0.3657, 0.6794, 0.8139], ["O", 0.3586, 0.9078, 0.7815], ["O", 0.2864, 0.1972, 0.8844], ["Zr", 0.9792, 0.8649, 0.6322], ["O", 0.3225, 0.7613, 0.5412], ["Si", 0.4549, 0.6441, 0.704], ["O", 0.3043, 0.9138, 0.3291], ["O", 0.4892, 0.2332, 0.7513], ["Zr", 0.3958, 0.2598, 0.821], ["O", 0.7463, 0.2034, 0.349], ["O", 0.1179, 0.669, 0.3867], ["H", 0.3649, 0.065, 0.2094], ["H", 0.3801, 0.7681, 0.2221], ["H", 0.7334, 0.0486, 0.2355], ["H", 0.0487, 0.1818, 0.3238], ["H", 0.4512, 0.0884, 0.8757], ["H", 0.9508, 0.3653, 0.8979], ["H", 0.2875, 0.2605, 0.9097], ["H", 0.0935, 0.6711, 0.907]]}, "definitions": "The barrier for holes is the channel's valence edge less the insulator's, and that for electrons is the insulator's conduction edge less the channel's. By our own rule, the glass's valence edge passes over one filled level for every 20 anions, which in oxides usually puts it 0.2 to 0.7 eV under the highest, and with nitrogen can put it further. Its conduction edge passes over up to as many empty levels that are spread over fewer than ten atoms.", "run_times": ["r²SCAN and HSE06 on the channel in our DFT code, 2 runs (3 to 12 atoms): 24 to 45 s each on 16 vCPUs (AMD EPYC, Intel Xeon).", "melt, quench and vibrations of the glass with PET-MAD, 6 runs (105 atoms): 1,181 to 1,304 s each on 4 vCPUs (Intel Xeon).", "r²SCAN relaxation of the glass in our DFT code, 6 runs (105 atoms): 92 to 478 s each on 16 vCPUs (AMD EPYC, Intel Xeon).", "levels of the glass in our DFT code, once with HSE06 and twice with dielectric-dependent PBE0, 6 runs (105 atoms): 206 to 408 s each on 16 vCPUs (AMD EPYC, Intel Xeon).", "melt and quench of the film with PET-MAD, 16 runs (138 atoms): 1,453 to 2,209 s each on 4 vCPUs (AMD EPYC, Intel Xeon).", "relaxation of the sheet on the film with PET-MAD and D3, 16 runs (174 atoms): 451 to 683 s each on 4 vCPUs (AMD EPYC).", "r²SCAN+rVV10 relaxation of the stack in our DFT code, 16 runs (174 atoms): 61 to 238 s each on 16 vCPUs (AMD EPYC, Intel Xeon)."]}